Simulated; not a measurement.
{"formula": "KPb2Cl5", "space_group": "P2_1/c", "property": "the optical frequencies, with the atoms that move in each", "method": {"name": "lattice dynamics at Γ, starting from the crystal as relaxed in PBE", "program": "our DFT code", "run_in": "PBE", "as_run": ["Our DFT code calculated the vibrations at Γ by perturbation theory in PBE, for the relaxed crystal."], "in_general": "The harmonic frequencies at the zone centre of the primitive cell are calculated in the ground state's own method and magnetic order, for a metal or an insulator. They leave out the longitudinal shift, anharmonicity and the rest of the zone, so they can't show that a crystal is stable. Against 15 or more crystals' measurements, r²SCAN's and HSE06's highest frequency was typically 2 or 3% off, more if soft. Our DFT code gives the force constants, or VASP the forces on displaced atoms, from which our own scripts take them. The scripts impose the crystal's symmetry and the acoustic sum rule, and find the modes."}, "notes": ["Our DFT code calculated the vibrations at Γ by perturbation theory in PBE, for the relaxed crystal."], "values": {"lowest_optical_vibration_at_Γ_in_cm⁻¹": 26, "highest_vibration_at_Γ_without_the_longitudinal_shift_in_cm⁻¹": 205}, "structure": {"cell": {"a": 8.956, "b": 8.219, "c": 12.744, "beta": 90.36}, "sites": [["K", "4e", 0.013, 0.0474, 0.327], ["Pb", "4e", 0.2431, 0.5643, 0.4958], ["Pb", "4e", 0.5156, -0.0141, 0.3254], ["Cl", "4e", 0.0398, 0.178, 0.0784], ["Cl", "4e", 0.2645, 0.6876, 0.716], ["Cl", "4e", 0.2581, 0.1454, 0.81], ["Cl", "4e", 0.2822, 0.5442, 0.9964], ["Cl", "4e", 0.4595, 0.1595, 0.1036]], "relaxed_in": "PBE", "starting_structure": "a measured one from the Crystallography Open Database"}, "notes_on_the_results": {"notes": ["Optical vibrations at Γ in cm⁻¹, each with the element that has the largest share of its kinetic energy: 26 (89% Pb), 27 (71% Pb), 31 (89% Pb), 31 (95% Pb), 31 (91% Pb), 33 (87% Pb), 33 (51% Pb), 34 (81% Pb), 36 (84% Pb), 38 (56% Pb), 41 (78% Pb), 41 (51% Pb), 42 (67% Pb), 42 (58% Pb), 46 (78% Pb), 49 (52% Pb), 49 (59% Pb), 52 (69% Pb), 54 (36% K), 57 (74% Pb), 58 (51% Cl), 58 (72% Cl), 62 (64% Cl), 65 (62% Cl), 66 (43% K), 67 (48% Cl), 69 (50% Cl), 69 (59% Cl), 70 (85% Cl), 73 (48% K), 73 (54% K), 73 (83% K), 75 (41% Cl), 76 (54% Cl), 79 (44% Pb), 80 (43% Pb), 82 (77% Cl), 83 (83% Cl), 85 (91% Cl), 87 (47% Cl), 87 (63% K), 89 (52% K), 90 (48% Cl), 90 (60% K), 91 (61% Cl), 93 (49% K), 97 (56% K), 97 (80% Cl), 98 (80% Cl), 98 (87% Cl), 99 (51% K), 101 (92% Cl), 106 (95% Cl), 106 (81% Cl), 108 (48% Cl), 109 (95% Cl), 111 (81% Cl), 115 (88% Cl), 115 (96% Cl), 116 (88% Cl), 118 (92% Cl), 120 (87% Cl), 120 (97% Cl), 124 (97% Cl), 128 (93% Cl), 129 (91% Cl), 133 (88% Cl), 134 (89% Cl), 137 (98% Cl), 138 (91% Cl), 139 (99% Cl), 142 (96% Cl), 143 (92% Cl), 144 (96% Cl), 147 (97% Cl), 147 (96% Cl), 151 (95% Cl), 151 (98% Cl), 156 (96% Cl), 156 (98% Cl), 159 (96% Cl), 162 (98% Cl), 162 (90% Cl), 163 (88% Cl), 176 (94% Cl), 184 (94% Cl), 185 (97% Cl), 189 (91% Cl), 196 (95% Cl), 199 (96% Cl), 200 (96% Cl), 205 (98% Cl), 205 (94% Cl). In a polar crystal these are the transverse frequencies.", "Each element's frequency in cm⁻¹, if one of its atoms moved in every primitive cell, all in step, with the other atoms held, as a root mean square over sites and directions: K 83, Pb 65 and Cl 128. The root mean square of all the frequencies at Γ, with the three acoustic ones as zero, is 110 cm⁻¹."]}, "run_times": {"this_calculation": ["Our DFT code, PBE DFPT Γ-point phonons with their ground state (32 atoms, 12 k-points): 13 min on 16 vCPUs (AMD EPYC)."]}}